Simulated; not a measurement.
{"formula": "CeGdH2Cl4", "space_group": "P-6m2", "property": "magnetic ground state among collinear orders", "method": {"name": "r²SCAN+rVV10", "program": "dft", "known_error": "On compounds of Ce, Yb and the actinides in our tests, it told rightly whether a magnet has a net moment or is an antiferromagnet in 29 of 41, and gave moments to 30 of 43 that have no magnetic order."}, "notes": ["The moments are spins alone, and a site's is that within a sphere whose radius is about 0.4 of its atom's shortest bond.", "r²SCAN leaves the 4f electron of trivalent Ce at the Fermi level, which can make an insulator a metal. A partly filled 4f shell has several states in r²SCAN, and a calculation can end in one that is up to 0.1 eV per atom above the lowest.", "The moment on Ce is the spin alone, without the orbital moment, which opposes the spin and is usually larger."], "caution": "Some of these results are doubtful; see the notes after them.", "values": {"magnetic_order": "antiferromagnetic", "net_moment_μB_per_formula_unit": 0.0, "site_moments_μB": {"Ce": [0.9, -0.9], "Gd": [6.86, -6.86]}}, "structure": {"cell": {"a": 3.876, "c": 12.907}, "sites": [["Ce", "1a", 0, 0, 0], ["Gd", "1b", 0, 0, 0.5], ["H", "1c", "1/3", "2/3", 0], ["H", "1f", "2/3", "1/3", 0.5], ["Cl", "2h", "1/3", "2/3", 0.3661], ["Cl", "2i", "2/3", "1/3", 0.14]], "relaxed_in": "r²SCAN+rVV10", "starting_structure": "a calculated one from the Open Quantum Materials Database"}, "ground_state": {"method": "r²SCAN+rVV10", "program": "dft", "energy_above_hull_meV_per_atom": 14}, "notes_on_the_results": {"notes": ["By their coarse meshes of k-points, the list's energies can be several meV off.", "Spins are opposed in 2/3 of the Ce–Ce pairs at 3.88 Å and in 2/3 of the Gd–Gd pairs at 3.88 Å.", "This is the lowest state found from seven collinear starts. The list's distances and energies, per Ce or Gd atom, are from rougher runs with fewer k-points, on the structure relaxed from parallel spins. With the two compared states relaxed and with the full k-points, this state lies 61 meV per Ce or Gd atom below parallel spins. The list leaves out further states, from 0.0 up.", "Beside the open 4f shell of trivalent Ce, the gap in r²SCAN+rVV10 usually opens at the 4f levels, and one of this size was typically a third of HSE06's in our tests."]}}